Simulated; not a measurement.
{"formula": "OsBrCl4", "space_group": "P-1", "property": "magnetic ground state among collinear orders", "method": {"name": "r²SCAN+rVV10", "program": "dft", "known_error": "On insulators without a U in our tests, it told rightly whether a magnet has a net moment or is an antiferromagnet in 124 of 135, missed measured ordered moments by 0.4 μB on average, and gave an order to 9 of 22 that really have none. Its competing phases and elements may have used any of our builds. Put on one zero, their energies agreed within 0.13 meV per atom in nine of ten, but about one magnetic run in fifty ended in another state."}, "notes": ["The moments are spins alone, and a site's is that within a sphere whose radius is about 0.4 of its atom's shortest bond. That holds only a third to three quarters of a 4d or 5d ion's spin.", "A label such as Cl1 counts that element's sites, in the structure's order.", "The values with spin–orbit coupling rest on a further run, with no atom moved and the spins started along c. All the others leave it out.", "Without a U, the gap in r²SCAN+rVV10 of a compound with moments on an open d shell can be several times too narrow.", "With spin–orbit coupling a gap in r²SCAN+rVV10 is usually too narrow, so it needn't be nearer the real one than the gap without.", "The magnetic orders were compared without spin–orbit coupling, which is strong on Os, and can change which is lowest."], "caution": "Some of these results are doubtful; see the notes after them.", "values": {"magnetic_order": "antiferromagnetic", "kind_of_order_is_decided_in_this_method": true, "net_moment_μB_per_formula_unit": 0.0, "site_moments_μB": {"Os": [1.41, -1.41], "Br": [0.14, -0.14], "Cl1": [0.16, -0.16], "Cl3": [0.16, -0.16], "Cl4": [0.15, -0.15]}, "with_spin_orbit": {"sizes_of_spin_moments_μB": {"Os": 1.34, "Cl": {"from": 0.03, "to": 0.15}}}, "without_it_on_the_same_k_points": {"sizes_of_spin_moments_μB": {"Os": 1.41, "Cl": {"from": 0.03, "to": 0.16}}}, "list_of_orders": [{"order": "the ground state's order (spins opposed in none of the Os–Os pairs at 3.69 Å, half at 5.98 Å and all at 6.61 Å)", "energy_meV_per_magnetic_atom": -50}, {"order": "spins opposed in none of the Os–Os pairs at 3.69 Å, half at 5.98 Å and none at 6.61 Å", "energy_meV_per_magnetic_atom": -49}, {"order": "spins opposed in all of the Os–Os pairs at 3.69 Å, half at 5.98 Å and all at 6.61 Å", "energy_meV_per_magnetic_atom": -48}, {"order": "spins opposed in all of the Os–Os pairs at 3.69 Å, half at 5.98 Å and none at 6.61 Å", "energy_meV_per_magnetic_atom": -47}, {"order": "parallel spins", "energy_meV_per_magnetic_atom": 0}]}, "structure": {"cell": {"a": 6.03, "b": 6.684, "c": 8.996, "alpha": 108.97, "beta": 90.04, "gamma": 116.85}, "sites": [["Os", "2i", 0.0987, 0.2068, 0.2103], ["Br", "2i", 0.0858, 0.8108, 0.5588], ["Cl", "2i", 0.1169, 0.6185, 0.852], ["Cl", "2i", 0.2493, 0.1824, 0.9542], ["Cl", "2i", 0.3051, 0.0091, 0.2482], ["Cl", "2i", 0.4415, 0.5659, 0.3294]], "relaxed_in": "r²SCAN+rVV10", "starting_structure": "a calculated one from the Open Quantum Materials Database"}, "ground_state": {"method": "r²SCAN+rVV10", "program": "dft", "energy_above_hull_meV_per_atom": 0}, "notes_on_the_results": {"notes": ["By their coarse meshes of k-points, the list's energies can be several meV off.", "Spins are parallel out to 3.69 Å, and opposed in all of the Os–Os pairs at 5.91 Å and in none at 5.96 Å. The spins form (101) layers 1.6 to 2.6 Å apart, two up and two down.", "This is the lowest state found from 19 collinear starts. The list's distances and energies, per Os, are from rougher runs with fewer k-points, on the structure relaxed from parallel spins. With the two compared states relaxed and with the full k-points, this state lies 54 meV per Os below parallel spins. The list leaves out further states, from −45 up."]}}